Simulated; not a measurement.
{"property": "adsorption energy", "adsorbate": "BuSH", "adsorbate_name": "butanethiol", "adsorbate_formula": "C4H10S", "surface": "bare monoclinic HfO₂(-111)", "series": ["Adsorption of H2S and the thiols, RSH, on bare monoclinic HfO₂(-111), changing the group R", "Adsorption of BuSH on bare oxides, changing the oxide", "Adsorption of BuSH on monoclinic HfO₂(-111), changing how the surface is ended"], "definition": "The energy of the slab with one adsorbate, less those of the relaxed clean slab and the free adsorbate, so that a negative one means binding. It has no zero-point, thermal or spin–orbit term.", "method": "Plane-wave PAW DFT, with a dipole correction and Gaussian smearing of 0.01 eV, extrapolated to none. r²SCAN+rVV10 relaxed the slabs at a cutoff of 570 eV with the Γ point. rev-vdW-DF2, RPBE-D3, HSE06-D3 and ωB97M-V are self-consistent single points on those structures, at 510 eV (570 for ωB97M-V). D3 is the dftd3 library's, with zero damping for RPBE and Becke–Johnson damping for HSE06. The free adsorbate is in a box, at Γ, relaxed from a conformer that the learned potential OrbMol chose. The DFT code's cutoffs are the middle of a smooth edge, and its single points have its search for lower electronic states. The slab's runs have no spin, and that with the adsorbate was tested for a magnetic state.", "slab": "The slab was cut from the bulk crystal, with 3 trilayers, of which the lowest is held. Its back is bare and relaxed. Its cell has 72 O and 36 Hf, and one adsorbate on one side, which is 0.76 per nm².", "search": "The learned potential PET-MAD with D3 and another learned potential proposed poses from 240 starts and 48 further moves. DFT took a few steps in 10 trials, and went on to relax 4. The search was for the whole molecule, and didn't look for its reactions, whose products may lie much lower. Starts were put in contact, so a barrier may lie between the gas and a structure here.", "known_errors": "Against 25 measured energies of small molecules on bare MgO, TiO₂ and ZnO, r²SCAN+rVV10 passed our check. It missed them by 0.12 eV on average (20% of their mean), always binding too strongly, and changes between like cases by 0.08 eV (23%). The other methods' errors in the energies were 9% in rev-vdW-DF2, 17% in RPBE-D3, 24% in HSE06-D3 and 19% in ωB97M-V. None of those adsorbates had S, so this case counts as unchecked. In 76 adsorptions of molecules on silicon and, less often, its oxide and nitride, mostly weak ones, the mean differences from our values corrected to CCSD(T) were 8% (0.05 eV) for r²SCAN+rVV10, 10% for rev-vdW-DF2, 12% for ωB97M-V, 15% for RPBE-D3 and 17% for HSE06-D3. In 70 random cases, two searches that were at least as thorough as this one differed by over 0.05 eV in five (by up to 1.2 eV, or about 50%), and in a sixth only one of them found a minimum with the molecule whole. So a lower structure is missed in a few per cent or more. In 25 cases, 1.3 to 2 times the area moved the energy by 0.02 eV on average (1%), and 0.19 at most. In 27 cases on nine crystalline faces, a slab half as thick again moved it by 0.01 eV on average (1%) and 0.08 at most, but on rutile TiO₂(110) the thickness moved it by up to 0.3 eV (12%).", "adsorption_energy_eV": {"r²SCAN+rVV10": -1.34, "rev-vdW-DF2": -1.16, "RPBE-D3": -1.15, "HSE06-D3": -1.45, "ωB97M-V": -1.33}, "agreement": "The 5 functionals agree on the sign. They span 0.30 eV, or 22% of r²SCAN+rVV10's value.", "log10_of_the_desorption_rate_per_s": {"about": "Only an estimate, which takes the binding energy for the barrier. Its prefactor of 1e16 per second is assumed, and could be off by two or three powers of ten. Each 0.1 eV of error in the energy is about another, and r²SCAN+rVV10 mostly binds too strongly, so the true rate is probably higher, and may lie outside the range. A reaction may come first.", "150 °C": {"r²SCAN+rVV10": 0, "range_over_the_functionals": [-1, 2]}, "300 °C": {"r²SCAN+rVV10": 4, "range_over_the_functionals": [3, 6]}}, "in_r²SCAN+rVV10": {"geometry": {"about": "A bond here is a distance within 0.4 Å of the sum of two covalent radii, or 0.3 Å with H.", "binding": "Its S is bonded to 1 Hf of the surface. It donates 1 hydrogen bond.", "bonds_to_the_surface": {"adsorbate S (which had bonds to 1 C and 1 H) to surface Hf (which had bonds to 6 O)": {"ang": [2.78], "bond_index_ICOBI": [0.39]}}, "hydrogen_bonds_ang": [{"adsorbate S–H···O": 1.87}], "height_of_its_lowest_S_over_the_outermost_O_ang": 1.57, "its_most_changed_bonds_free_and_adsorbed_ang": {"S–H": [[1.343, 1.376]]}, "angles_free_and_adsorbed_deg": {"at its bonded S": [[96.6], [97.6]]}, "largest_move_in_the_slab_but_for_H_ang": {"O": 0.16}, "shortest_distance_to_its_periodic_images_ang": 5.77}, "parts_of_the_energy_eV": {"straining_the_slab": 0.19, "straining_the_adsorbate": 0.07, "between_its_periodic_images_without_the_slab": 0.0, "joining_the_two_in_those_shapes": -1.6}, "rVV10's_term_within_the_whole_eV": -0.46, "bader_charges_e": {"net_on_the_adsorbate's_atoms": 0.04, "at_its_closest_bonds_before_and_after": {"adsorbate S (which had bonds to 1 C and 1 H)": [0.0, -0.17], "surface Hf (which had bonds to 6 O)": [2.69, 2.69]}}, "dipole_of_the_free_adsorbate_debye": 1.87, "shift_of_the_vacuum_level_on_adsorption_eV": -0.34, "structure": {"about": "In Å, from the slab's nearest atom, with z along the outward normal.", "cell_ang": [[11.87, 0.0, 0.0], [-4.945, 11.033, 0.0], [0.0, 0.0, 30.0]], "adsorbate": ["C 0.60 -7.10 3.12", "C 0.94 -5.73 2.56", "C -0.28 -4.82 2.45", "C 0.09 -3.43 1.96", "S -1.39 -2.45 1.56", "H 0.18 -7.02 4.13", "H -0.13 -7.59 2.48", "H 1.48 -7.74 3.18", "H 1.37 -5.85 1.55", "H 1.71 -5.24 3.17", "H -1.00 -5.28 1.77", "H -0.77 -4.74 3.43", "H 0.72 -3.49 1.07", "H 0.66 -2.88 2.71", "H -0.74 -1.34 1.08"], "nearest_atoms_of_the_slab": ["O 0.00 0.00 0.00", "O -0.62 -7.29 -0.01", "O -2.71 -0.86 -0.55", "Hf 1.06 -4.21 -1.47", "O -0.07 -2.41 -1.29", "O -0.84 -4.74 -0.93", "Hf -2.09 -2.99 -1.07", "O 2.93 -4.61 -0.57", "Hf -2.14 -6.42 -0.92", "Hf -1.49 0.96 -0.93", "Hf 1.13 -0.76 -1.47", "O 2.32 -8.20 -0.45", "O -3.29 -4.57 -0.45", "O 1.48 -6.21 -1.95", "Hf 3.52 -6.66 -1.17", "O 2.30 -2.64 -2.16", "O 2.97 -0.85 -0.45", "Hf 0.46 -8.10 -1.44"]}}, "orbital_levels_from_the_vacuum_eV": {"about": "A thin slab's edges differ from a thick crystal's, and may be those of either face. An empty level within 1.2 eV of the vacuum is left out.", "r²SCAN+rVV10": {"clean_slab_over_the_whole_zone": {"highest_filled": -6.84, "lowest_empty": -2.36}, "free_adsorbate": {"highest_filled": -5.72}, "clean_slab_on_the_mesh": {"highest_filled": -6.86, "lowest_empty": -2.3}, "with_the_adsorbate_on_the_mesh": {"highest_filled": -6.52, "lowest_empty": -1.98, "shares_of_those_on_the_adsorbate": [0.0, 0.01]}}, "HSE06": {"clean_slab_over_the_whole_zone": {"highest_filled": -7.52, "lowest_empty": -1.91}, "free_adsorbate": {"highest_filled": -6.34}, "with_the_adsorbate_on_the_mesh": {"highest_filled": -7.22, "lowest_empty": -1.55, "shares_of_those_on_the_adsorbate": [0.0, 0.06]}}}, "runs_below": "They are those on the slab with its adsorbate, and any that ran out of memory. The references' had like inputs, and are left out with their warnings. The first steps were stopped after six on purpose, which the DFT code can call a failure.", "run_times": ["relaxations with a learned potential, and not DFT (123 atoms): 65 s on one shared H100.", "search for poses with the learned potential PET-MAD-S 1.6.0 and D3 (123 atoms): 1,397 s on 16 vCPUs (Intel Xeon).", "r²SCAN+rVV10 first steps from several poses in the DFT code, 3 runs (123 atoms): 372 to 747 s each on 8 vCPUs (AMD EPYC, Intel Xeon).", "r²SCAN+rVV10 relaxation, 4 runs (123 atoms): 172 to 796 s each on 8 vCPUs (Intel Xeon).", "run in the DFT code that needed more memory, 3 runs: 190 to 1,177 s each on 8 vCPUs (AMD EPYC).", "r²SCAN+rVV10 single point, 2 runs (123 atoms): 287 to 323 s each on 16 vCPUs (AMD EPYC, Intel Xeon).", "rev-vdW-DF2 and RPBE single points (123 atoms): 117 s on 8 vCPUs (Intel Xeon).", "HSE06 single point (123 atoms): 1,591 s on 8 vCPUs (Intel Xeon).", "ωB97M-V single point (123 atoms): 2,024 s on 16 vCPUs (Intel Xeon)."]}